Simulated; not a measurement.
{"formula": "MoIrSi", "space_group": "Pnma", "property": "magnetic ground state among collinear orders", "method": {"name": "r²SCAN", "program": "dft", "known_error": "On metals with no moment on V to Ni or in an f shell in our tests, it told rightly whether a magnet has a net moment or is an antiferromagnet in 4 of 7, gave moments to 7 of 18 that have no magnetic order, and made weak magnets' moments several times too large. Its competing phases and elements may have used any of our builds. Put on one zero, their energies agreed within 0.13 meV per atom in nine of ten, but about one magnetic run in fifty ended in another state."}, "notes": ["The moments are spins alone, and a site's is that within a sphere whose radius is about 0.4 of its atom's shortest bond.", "The values with spin–orbit coupling rest on a further run, with no atom moved and the spins started along c. All the others leave it out.", "r²SCAN can give a metal moments that are too large, or that the real one lacks, and can choose the wrong order."], "caution": "Some of these results are doubtful; see the notes after them.", "structure": {"cell": {"a": 6.226, "b": 3.848, "c": 7.099}, "sites": [["Mo", "4c", 0.0267, 0.25, 0.1699], ["Ir", "4c", 0.1455, 0.25, 0.5636], ["Si", "4c", 0.262, 0.25, 0.8785]], "relaxed_in": "r²SCAN", "starting_structure": "a calculated one from the Open Quantum Materials Database"}, "values": {"magnetic_order": "antiferromagnetic", "kind_of_order_is_decided_in_this_method": true, "net_moment_μB_per_formula_unit": 0.0, "site_moments_μB": {"Mo": [0.61, -0.61]}, "with_spin_orbit": {"sizes_of_spin_moments_μB": {"Mo": 0.6}}, "without_it_on_the_same_k_points": {"sizes_of_spin_moments_μB": {"Mo": 0.6}}, "list_of_orders": [{"order": "the ground state's order (spins opposed in none of the Mo–Mo pairs at 3.11 Å and all at 3.31 Å)", "energy_meV_per_magnetic_atom": -10.7}, {"order": "spins opposed in none of the Mo–Mo pairs at 3.11 Å and half at 3.31 Å", "energy_meV_per_magnetic_atom": -5.8}, {"order": "spins opposed in all of the Mo–Mo pairs at 3.11 Å and all at 3.31 Å", "energy_meV_per_magnetic_atom": -5.1}, {"order": "spins opposed in half of the Mo–Mo pairs at 3.11 Å and half at 3.31 Å", "energy_meV_per_magnetic_atom": -2.9}, {"order": "parallel spins", "energy_meV_per_magnetic_atom": 0}]}, "ground_state": {"method": "r²SCAN", "program": "dft", "energy_above_hull_meV_per_atom": 0}, "notes_on_the_results": {"notes": ["By their coarse meshes of k-points, the list's energies can be several meV off.", "Spins are parallel out to 3.10 Å, and opposed in all of the Mo–Mo pairs at 3.31 Å and in none at 3.85 Å. The spins form alternating (100) layers, 3.1 Å apart.", "This is the lowest state found from 14 collinear starts. The list's distances and energies, per Mo, are from rougher runs with fewer k-points, on the structure relaxed from parallel spins. With the two compared states relaxed and with the full k-points, this state lies 10.3 meV per Mo below parallel spins. The list leaves out further states, from +8.8 up."]}}